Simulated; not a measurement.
{"formula": "K2SeBr6", "space_group": "Fm-3m", "property": "electric field gradients and quadrupole couplings", "method": {"name": "r²SCAN+rVV10", "program": "dft", "known_error": "In our tests on 74 crystals, 83 quadrupole couplings of various elements lay typically 10% from the measured ones, and within 25% four times in five, though small ones can be far off."}, "notes": ["The gradients are for atoms at rest. Vzz is the tensor's principal value of largest size. A coupling is the size of eQVzz/h, for the isotope's tabulated quadrupole moment Q (Stone, IAEA, INDC(NDS)-0833, 2021).", "The remaining notes are on the crystal's structure and ground state.", "A real form can lie above another if it is made at high pressure or temperature. DFT can also misrank two forms, as r²SCAN puts rutile above anatase, and hcp Co above bcc.", "The gap of a halide in r²SCAN+rVV10 is typically 25 to 35% too narrow, by our tests."], "structure": {"cell": {"a": 10.357}, "sites": [["K", "8c", 0.25, 0.25, 0.25], ["Se", "4a", 0, 0, 0], ["Br", "24e", 0.2482, 0, 0]], "relaxed_in": "r²SCAN+rVV10", "starting_structure": "a measured one from the Crystallography Open Database"}, "values": {"sites": {"K": {"Vzz_1e21_V_per_m2": 0.0}, "Se": {"Vzz_1e21_V_per_m2": 0.0}, "Br": {"Vzz_1e21_V_per_m2": 46.3, "asymmetry": 0.0, "Vzz_axis": "along ⟨100⟩ (towards a neighbouring Se)", "isotope": "79Br", "quadrupole_coupling_size_MHz": 346, "highest_NQR_line_MHz": 173}}}, "ground_state": {"method": "r²SCAN+rVV10", "program": "dft", "energy_above_hull_meV_per_atom": 8, "magnetic_order": "none"}, "notes_on_the_results": {"notes": ["Among the atoms of Br, Vzz lies along 3 different directions.", "By Löwdin's projections, Br's p orbital along the axis of Vzz holds 1.49 electrons, and the two across it 1.95 each on average. These counts move charge from anions to cations, so they compare only between sites with like neighbours, and to about 0.03 electron. In our tests such counts followed large changes of a gradient, but not always those of about 10%.", "The remaining notes are on the crystal's structure and ground state.", "The crystal lies 8 meV per atom above another structure of this formula, one built by analogy with a form of K₂TeBr₆, in space group P2_1/c."]}, "run_times": {"this_property": ["r²SCAN+rVV10 single point with electric field gradients (9 atoms, 5×5×5 k-mesh): 8 s on 4 vCPUs (AMD EPYC).", "r²SCAN+rVV10 single point (9 atoms, 5×5×5 k-mesh): 7 s on 4 vCPUs (AMD EPYC).", "Together these used 60 vCPU-seconds."]}}